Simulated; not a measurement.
{"formula": "Pt2CuZn8", "space_group": "Immm", "property": "electric field gradients and quadrupole couplings", "method": {"name": "r²SCAN", "program": "dft", "known_error": "These runs use's own PAW data, which differ from the ground state's."}, "notes": ["The gradients are for atoms at rest. Vzz is the tensor's principal value of largest size. A coupling is the size of eQVzz/h, for the isotope's tabulated quadrupole moment Q (Stone, IAEA, INDC(NDS)-0833, 2021). A site's number counts its element's sites in the structure's order.", "Spin–orbit coupling is left out, which can move the gradients at and beside Pt. In our tests it moved some heavy elements' by next to nothing, and Bi's in Bi₂Se₃ by over half.", "We haven't compared a gradient at Pt with measurement, so the known error doesn't cover it."], "caution": "Some of these results are doubtful; see the notes after them.", "values": {"sites": {"Pt": {"Vzz_1e21_V_per_m2": -4.28, "asymmetry": 0.56, "Vzz_axis": "along c"}, "Cu": {"Vzz_1e21_V_per_m2": 1.17, "asymmetry": 0.41, "isotope": "63Cu", "quadrupole_coupling_size_MHz": 6.21, "highest_NQR_line_MHz": 3.19}, "Zn1": {"Vzz_1e21_V_per_m2": -5.39, "asymmetry": 0.09, "isotope": "67Zn", "quadrupole_coupling_size_MHz": 15.9, "highest_NQR_line_MHz": 4.76}, "Zn2": {"Vzz_1e21_V_per_m2": 7.34, "asymmetry": 0.35, "isotope": "67Zn", "quadrupole_coupling_size_MHz": 21.6, "highest_NQR_line_MHz": 6.35}, "Zn3": {"Vzz_1e21_V_per_m2": 2.89, "asymmetry": 0.01, "isotope": "67Zn", "quadrupole_coupling_size_MHz": 8.54, "highest_NQR_line_MHz": 2.56}}}, "structure": {"cell": {"a": 4.127, "b": 7.22, "c": 10.613}, "sites": [["Pt", "4i", 0, 0, 0.2882], ["Cu", "2a", 0, 0, 0], ["Zn", "4h", 0, 0.1846, 0.5], ["Zn", "4j", 0.5, 0, 0.1349], ["Zn", "8l", 0, 0.2923, 0.1481]], "relaxed_in": "r²SCAN", "starting_structure": "a calculated one from the Alexandria database"}, "ground_state": {"method": "r²SCAN", "program": "dft", "energy_above_hull_meV_per_atom": 48, "magnetic_order": "none"}, "notes_on_the_results": {"notes": ["At Pt, a coarser mesh of k-points changes the gradient by 5%.", "By Löwdin's projections in the DFT code, Pt's d orbitals hold 9.40 electrons, and dxy + dx²−y² − (dxz + dyz)/2 − dz² is +0.02, with z along the axis of Vzz. These counts move charge from anions to cations, so they compare only between sites with like neighbours, and to about 0.03 electron. A positive imbalance makes Vzz more positive, but uneven p orbitals, which aren't counted, often outweigh it.", "The gradient at Pt is what is left of large parts that cancel.", "At Cu, Zn1, Zn2 and Zn3, a coarser mesh of k-points may change the gradient by up to a quarter, or by 0.04 × 10²¹ V/m² where it is small."]}, "run_times": {"this_property": ["r²SCAN single point with electric field gradients (11 atoms, 1,296 k-points): 40 s on 4 vCPUs (Intel Xeon).", "r²SCAN single point with electric field gradients on a coarser k-mesh as a check (11 atoms, 540 k-points): 27 s on 4 vCPUs (Intel Xeon).", "r²SCAN single point (11 atoms, 540 k-points): 62 s on 4 vCPUs (AMD EPYC).", "Together these used 8.6 vCPU-minutes."]}}